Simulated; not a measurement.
{"formula": "Zn2GeO4", "space_group": "Fd-3m", "property": "elastic stiffness", "method": {"name": "r²SCAN, from the stresses under strains of about 1% with the atoms relaxed, at 0 K", "program": "dft", "known_error": "In our tests of r²SCAN on semiconductors and insulators without moments, the bulk modulus was typically 6% from the measured one (167 crystals), and the shear modulus 4%, mostly too high (57)."}, "notes": ["The constants are the independent ones, in Voigt's notation.", "The first three moduli are a polycrystal's, as Hill's means of Reuss's and Voigt's bounds, and they give the sound speeds and the Debye temperature. The hydrostatic bulk modulus is a single crystal's, in the limit of zero pressure. The minimum conductivity is Cahill's estimate of what vibrations alone would carry in the same solid fully disordered, at high temperature, and isn't the crystal's.", "An elastically stable crystal can still have unstable vibrations.", "The remaining notes are on the crystal's structure and ground state.", "The gap of an oxide of Zn, Cd, In or tetravalent Sn in r²SCAN is often half the real one."], "caution": "The crystal's structure or ground state is in some doubt; see the notes after the results.", "values": {"bulk_modulus_GPa": 195, "shear_modulus_GPa": 74.9, "young_modulus_GPa": 199, "poisson_ratio": 0.33, "elastically_stable": true, "elastic_constants_GPa": {"C11": 267, "C12": 158, "C44": 92.7}, "density_g_per_cm3": 6.15, "hydrostatic_bulk_modulus_GPa": 195, "bulk_modulus_bounds_GPa": [195, 195], "shear_modulus_bounds_GPa": [72.4, 77.4], "universal_anisotropy_index": 0.35, "bulk_over_shear_modulus": 2.6, "young_moduli_along_x_y_z_GPa": [150, 150, 150], "linear_compressibilities_along_x_y_z_per_TPa": [1.71, 1.71, 1.71], "longitudinal_sound_speed_km_per_s": 6.92, "transverse_sound_speed_km_per_s": 3.49, "mean_sound_speed_km_per_s": 3.91, "debye_temperature_K": 535, "minimum_lattice_thermal_conductivity_W_per_m_K": 1.6}, "measured": ["Measured on Zn2GeO4 (R-3): bulk modulus 117.8 GPa (powder, 295 K, synchrotron X-ray diffraction in a diamond anvil cell).", "Measured on Zn2GeO4 (R-3): density 4.823 g/cm³.", "Measured on Zn2GeO4 (hexagonal, R-3): density 4.82 g/cm³."], "structure": {"origin_choice": 2, "cell": {"a": 8.329}, "sites": [["Zn", "16c", 0, 0, 0], ["Ge", "8b", 0.375, 0.375, 0.375], ["O", "32e", 0.2514, 0.2514, 0.2514]], "relaxed_in": "r²SCAN", "starting_structure": "a calculated one from the Open Quantum Materials Database"}, "ground_state": {"method": "r²SCAN", "program": "dft", "energy_above_hull_meV_per_atom": 44, "magnetic_order": "none"}, "notes_on_the_results": {"notes": ["The remaining notes are on the crystal's structure and ground state.", "The crystal lies 44 meV per atom above another structure of this formula, one from Alexandria in space group P4_122.", "Another structure of this formula, a measured one (COD 9014631) in space group R-3, lies 36 meV per atom below the crystal."]}, "run_times": {"this_property": ["r²SCAN relaxation in a fixed cell for the elastic constants, 2 runs (14 atoms, 5×5×5 k-mesh): 9 s (4 steps) and 9 s (5 steps) on 16 vCPUs (AMD EPYC)."]}}